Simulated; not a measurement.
{"formula": "TmPO4", "space_group": "I4_1/amd", "property": "the elastic constants, and the bulk, shear and Young's moduli", "method": {"name": "small strains, starting from the crystal as relaxed in r²SCAN+D4", "program": "our DFT code", "run_in": "r²SCAN+D4", "as_run": ["Our DFT code strained the relaxed crystal, in r²SCAN+D4."], "in_general": "The cell is strained slightly along each independent direction, its atoms are relaxed, and the elastic constants are read from the stresses, in the ground state's own method and magnetic order. The moduli are Hill's means for a dense polycrystal at 0 K. They say how a perfect crystal gives at first, and nothing of when it yields or breaks. Our DFT code, VASP or ABINIT gives the forces and stresses, and our own scripts fit the constants to them. Outside our DFT code they also relax the atoms, and they correct VASP's stress for its cutoff.", "caveats": ["Our PAW files hold the 4f electrons of Tm in the core, as those of a trivalent ion, so its 4f moments and levels are left out unless a method treats that shell by name."]}, "notes": ["Our DFT code strained the relaxed crystal, in r²SCAN+D4."], "caution": "Some of these results are doubtful; see the notes after them.", "structure": {"origin_choice": 2, "cell": {"a": 6.782, "c": 5.938}, "sites": [["Tm", "4a", 0, 0.75, 0.125], ["P", "4b", 0, 0.25, 0.375], ["O", "16h", 0, 0.0731, 0.2128]], "relaxed_in": "r²SCAN+D4", "starting_structure": "a measured one from the Crystallography Open Database"}, "values": {"bulk_modulus_in_GPa": 169, "shear_modulus_in_GPa": 77, "Young's_modulus_in_GPa": 201}, "notes_on_the_results": {"notes": ["Elastic constants in GPa (atoms relaxed under strains of about 1%, x along a and y in the plane of a and b): C₁₁ = 320, C₁₂ = 34.9, C₁₃ = 109, C₃₃ = 408, C₄₄ = 89.2, C₆₆ = 22.8.", "A polycrystal, by Hill's mean: bulk modulus 169 GPa, shear modulus 77.2 GPa, Young's modulus 201 GPa, Poisson's ratio 0.30. The crystal is so anisotropic that the mean is only a rough guide, since Reuss's and Voigt's bounds put the shear modulus between 61.1 and 93.3 GPa.", "A scan of these strained cells with the program dftd4 found no sharp step in D4."]}, "run_times": {"this_calculation": ["Our DFT code, r²SCAN+D4 relaxation in a fixed cell for the elastic constants, 2 runs (12 atoms, 5×5×5 k-mesh, 5 steps): 10 to 17 s each on 16 vCPUs (Intel Xeon).", "Our DFT code, r²SCAN+D4 relaxation in a fixed cell for the elastic constants, 3 runs (12 atoms, 5×5×5 k-mesh): from 6 s (1 step) to 13 s (4 steps) on 4 vCPUs (AMD EPYC), summing to 32 s.", "dftd4, D4 dispersion coefficients under strain (12 atoms): 1 s on 4 vCPUs (Intel Xeon).", "Together these used 9.4 vCPU-minutes."]}}